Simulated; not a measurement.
{"formula": "ZrTiCo4", "space_group": "F-43m", "property": "magnetic ordering temperature, exchange couplings and magnons", "method": {"name": "r²SCAN linear response, with a classical Monte Carlo", "program": "The DFT code and UppASD 6.0.2"}, "notes": ["The spins are turned slightly, with all the electrons free to relax, and the energy is mapped on E = −Σ J e·e over pairs of unit vectors, so a positive J favours parallel spins.", "The Curie–Weiss temperature is much rougher than an ordering temperature, and can have the wrong sign where couplings compete.", "A coupling's neighbours are the number of such pairs that an atom of its first site has, on average.", "The remaining notes are on the crystal's structure and ground state.", "r²SCAN puts the magnetic metals Cr, Fe and Co too low in energy beside many of their compounds, so one that has been made can seem unstable, most of all where that element is among its competing phases.", "r²SCAN can give a metal moments that are too large, or that the real one lacks, and can choose the wrong order."], "caution": "Some of these results are doubtful; see the notes after them.", "structure": {"cell": {"a": 6.824}, "sites": [["Zr", "4a", 0, 0, 0], ["Ti", "4c", 0.25, 0.25, 0.25], ["Co", "16e", 0.6248, 0.6248, 0.6248]], "relaxed_in": "r²SCAN", "starting_structure": "a calculated one from the Alexandria database"}, "values": {"curie_temperature_K": 675, "mean_field_temperature_K": 1030, "curie_weiss_temperature_K": 1030, "model_keeps_the_order": true, "magnon_bandwidth_meV": 749, "spin_wave_stiffness_meV_Å2": 338, "exchange_stiffness_pJ_per_m": 7.0, "mean_spins_with_what_they_induce_μB": {"Co": 1.02}, "chief_couplings": [{"pair": "Co–Co", "distance_Å": 2.41, "neighbours": 6, "J_meV": 40.5}, {"pair": "Co–Co", "distance_Å": 4.18, "neighbours": 12, "J_meV": 5.1}, {"pair": "Co–Co", "distance_Å": 4.83, "neighbours": 6, "J_meV": -3.9}, {"pair": "Co–Co", "distance_Å": 4.83, "neighbours": 6, "J_meV": 2.6}, {"pair": "Co–Co", "distance_Å": 5.4, "neighbours": 12, "J_meV": -1.8}, {"pair": "Co–Co", "distance_Å": 6.82, "neighbours": 6, "J_meV": -1.3}]}, "ground_state": {"method": "r²SCAN", "program": "dft", "energy_above_hull_meV_per_atom": 63, "magnetic_order": "ferrimagnetic"}, "notes_on_the_results": {"notes": ["In this calculation it is a metal. The moments on Zr (0.49 μB) and Ti (0.78 μB) count as induced, and not as spins. Induced moments are by Hirshfeld's partitioning.", "All of one atom's couplings add up to: Co +267 meV. The model fades them out between 12 and 24 Å, and each sum is of the faded ones, though the chief couplings are given whole.", "In the model this order is stable against every small turn, so no spiral, canting or other order lies lower.", "Moments this small change their size as they turn, which the model leaves out, so the temperatures may be wrong by a factor of two or more.", "The magnons are from linear spin-wave theory without anisotropy. The higher magnons would be broadened by the electrons' spin flips. The model holds these small moments at a fixed size, so its magnons may be far off.", "The response is on a k-mesh of 1,000 points, with a smearing of 0.1 eV.", "A metal's distant couplings converge slowly. In our test on 142 metals of up to 16 atoms, by the force theorem, a k-mesh 1.5 times as fine, with the couplings faded out by 36 Å, changed the mean-field temperature by a median 1%. It changed those stiffnesses and magnon speeds that we would give as values by a median 3%, and one in ten by over 14%, and it reversed the order's stability against small turns in 9 of the metals."]}, "run_times": {"this_property": ["r²SCAN single point (6 atoms, 6×6×6 k-mesh, spin-polarised, light settings): 6 s on 4 vCPUs (AMD EPYC).", "r²SCAN single point with exchange couplings (6 atoms, 10×10×10 k-mesh, spin-polarised): 13 min on 8 vCPUs (Intel Xeon).", "UppASD, classical Heisenberg Monte Carlo temperature scan with the model's ground state and spin waves (4 spins and 5,720 couplings per cell, supercells of some thousands of spins): 10 min on 4 vCPUs (AMD EPYC).", "Together these used 2.5 vCPU-hours."]}}